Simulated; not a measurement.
{"formula": "HfNbFe2", "space_group": "P4/mmm", "property": "altermagnetism and spin splitting", "method": {"name": "r²SCAN", "program": "dft", "known_error": "Its classing of a given order agreed with a second analysis for all 137 antiferromagnets in our tests, so it is as sure as the calculated order and structure."}, "notes": ["The values leave out spin–orbit coupling.", "The remaining notes are on the crystal's structure and ground state.", "r²SCAN puts the magnetic metals Cr, Fe and Co too low in energy beside many of their compounds, so one that has been made can seem unstable, most of all where that element is among its competing phases.", "r²SCAN can give a metal moments that are too large, or that the real one lacks, and can choose the wrong order."], "caution": "The crystal's structure or ground state is in some doubt; see the notes after the results.", "values": {"is_altermagnet": false, "largest_spin_moment_within_a_sphere_μB": 1.55}, "structure": {"cell": {"a": 3.09, "c": 6.297}, "sites": [["Hf", "1a", 0, 0, 0], ["Nb", "1b", 0, 0, 0.5], ["Fe", "2h", 0.5, 0.5, 0.2629]], "relaxed_in": "r²SCAN", "starting_structure": "a calculated one from the Alexandria database"}, "ground_state": {"method": "r²SCAN", "program": "dft", "energy_above_hull_meV_per_atom": 156, "magnetic_order": "antiferromagnetic"}, "notes_on_the_results": {"notes": ["In the calculated order, spins are parallel out to 2.99 Å, and opposed in half of the Fe–Fe pairs at 3.09 Å and in none at 3.31 Å. The real crystal's pattern can be another.", "It isn't an altermagnet, since a translation takes one spin's atoms to the other's, which makes the two spins' bands the same at every k-point. None of the orders that were searched is one.", "The remaining notes are on the crystal's structure and ground state.", "In its magnetic order, a distortion strains the crystal by up to 1.2%, which is averaged out in the structure that is given."]}}